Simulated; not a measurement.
{"formula": "Co2MnSn", "space_group": "Fm-3m", "property": "a structure, formation energy and energy above competing phases from up to four learned potentials", "method": {"name": "a look by learned potentials, starting from the crystal as relaxed in r²SCAN", "program": "UPET 0.3.1; MACE 0.3.16; ASE 3.30", "run_in": "the learned potential PET-OMATPES", "as_run": ["Learned potentials relaxed the crystal again, with its symmetry kept, so the structure and all values here come from their relaxations and not from DFT's. They give no moments and no gap. This is PET-OMATPES's structure."], "in_general": "Up to four learned potentials, and not DFT, relax the crystal, its elements and its likeliest competing phases: PET-MAD 1.6 and PET-OMATPES, which learned r²SCAN, and PET-OMat and MACE-MPA-0, which learned PBE. The first that suits it gives the values. None has dispersion or tells magnetic orders apart. For nine in ten dense, nonmagnetic crystals, volume was within 1% of r²SCAN's, and energy above competing phases within 25 meV per atom. ASE relaxes each structure, and our own scripts compare their energies. A gas is taken as a solid, with a fixed correction to r²SCAN's gas in the potentials that learned that functional."}, "notes": ["potential | learned from | space group | volume (Å³ per atom) | formation energy (eV per atom) | height above the lowest mixture (meV per atom)", "Fixed settings of the potentials' relaxations of a crystal and its competing phases, unless a run says otherwise: BFGS moves the atoms and the cell together, in steps of up to 0.15 Å, until the forces are under 0.003 eV/Å or ten energies in a row lie within 0.04 meV per atom. It stops after 300 steps, or fewer in a cell of over 20 atoms, and has then settled only if its energy moved by under 2 meV per atom in the last fifth of those steps."], "caution": "Some of these results are doubtful; see the notes after them.", "structure": {"cell": {"a": 5.951}, "sites": [["Co", "8c", 0.25, 0.25, 0.25], ["Mn", "4a", 0, 0, 0], ["Sn", "4b", 0.5, 0.5, 0.5]], "relaxed_in": "r²SCAN", "starting_structure": "a measured one from the Crystallography Open Database"}, "values": {"volume_in_a_learned_potential_at_its_own_relaxed_structure_in_Å³_per_atom": 13.21, "formation_energy_in_a_learned_potential_at_its_own_relaxed_structures_in_eV_per_atom": -0.205, "energy_above_competing_phases_in_a_learned_potential_at_its_own_relaxed_structures_in_meV_per_atom": -69}, "notes_on_the_results": {"notes": ["Learned potentials relaxed the crystal again, with its symmetry kept, so the structure and all values here come from their relaxations and not from DFT's. They give no moments and no gap. This is PET-OMATPES's structure.", "Relaxed Co₂MnSn: space group Fm-3m, 4 atoms in the primitive cell, 13.21 Å³ per atom, 9.16 g/cm³", "{\"group\": \"Fm-3m\", \"cell\": {\"a\": 5.957}, \"sites\": [[\"Co\", \"8c\", 0.25, 0.25, 0.25], [\"Mn\", \"4a\", 0, 0, 0], [\"Sn\", \"4b\", 0.5, 0.5, 0.5]]}", "Neighbours: Co has 4 Sn at 2.58 Å, 4 Mn at 2.58 Å and 6 Co at 2.98 Å. Mn has 8 Co at 2.58 Å and 6 Sn at 2.98 Å. Sn has 8 Co at 2.58 Å and 6 Mn at 2.98 Å.", "PET-OMATPES | r²SCAN | Fm-3m | 13.21 | −0.205 | −69", "PET-OMat | PBE | Fm-3m | 13.42 | −0.106 | −106", "MACE-MPA-0 | PBE | Fm-3m | 13.44 | −0.105 | −105", "Each potential's energies are on its own scale. It relaxed the elements too, and the listed phase that was likeliest to compete: one compound of another formula. In PET-OMATPES the energy above these competing phases is −69 meV per atom, which is the height above the mixture.", "PET-MAD is left out, since it learned from calculations without spin. Given the above, the following numbers count as no result, and can be far off. PET-MAD gave a volume of 12.45 Å³ per atom, a formation energy of 0.272 eV per atom and a height of 272 meV per atom above the lowest mixture.", "In PET-OMATPES, the lowest mixture is 75% MnCo₂ (from our own calculations, space group Cmmm) and 25% elemental Sn (space group Fd-3m), by atoms. In PET-OMat, MACE-MPA-0 and PET-MAD, it is 50% elemental Co (space group P6_3/mmc), 25% elemental Mn (space group I-43m) and 25% elemental Sn (space group Fd-3m), by atoms.", "In our tests against r²SCAN, PET-OMATPES's formation energies were typically 0.05 eV too low for each Mn (with a scatter of 0.07) and 0.1 eV too low for each Co (with a scatter of 0.1).", "Relaxing the crystal took 2 steps in PET-OMATPES (from PET-OMat's result), 3 steps in PET-OMat and 3 steps in MACE-MPA-0."], "on_the_method": {"caveats": ["In our tests against r²SCAN, PET-OMATPES's formation energies were typically 0.05 eV too low for each Mn (with a scatter of 0.07) and 0.1 eV too low for each Co (with a scatter of 0.1)."]}}, "run_times": {"this_calculation": ["The learned potentials MACE-MPA-0, PET-MAD, PET-OMat and PET-OMATPES, relaxation in each, 7 runs: from 15 s (2 atoms) to 28 s (6 atoms) on 4 vCPUs, summing to 2.7 min."]}}